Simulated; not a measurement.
{"formula": "Na5Dy4Si4O16F", "space_group": "I-4", "property": "piezoelectric response", "method": {"name": "r²SCAN, from the Berry phases and stresses of strained cells, the Born charges and the vibrations at Γ, at 0 K", "program": "our DFT code", "known_error": "In our tests of r²SCAN on three crystals like wurtzite, d₃₃ was 2 to 20% from the measured one, and a soft crystal's coefficients, or those whose electrons' and atoms' parts largely cancel, can be much further off; none of those tests used our PAW files with 4f in the core."}, "notes": ["The coefficients are the independent ones of one domain, in Voigt's notation, with x along a and y in the plane of a and b. e is for a held strain, and d for a free crystal. Both change sign in the inverted crystal.", "The remaining notes are on the crystal's structure and ground state.", "Dy is calculated as trivalent, with its 4f electrons held in the core, so their moment and levels are left out. Its PAW file is pslibrary's, regenerated with an added f projector that was set by agreement with VASP.", "The gap in r²SCAN is usually too narrow, but the 4f levels that are left out, above all Pr's and Tb's, can really lie inside a wide gap, and make the real one narrower still."], "structure": {"cell": {"a": 11.538, "c": 5.396}, "sites": [["Na", "2a", 0, 0, 0], ["Na", "8g", 0.0891, 0.3946, 0.4897], ["Dy", "8g", 0.1155, 0.8179, 0.4759], ["Si", "8g", 0.1039, 0.247, 0.9888], ["O", "8g", 0.0336, 0.2071, 0.7414], ["O", "8g", 0.0488, 0.1853, 0.2322], ["O", "8g", 0.1097, 0.3873, 0.0179], ["O", "8g", 0.2034, 0.7636, 0.0676], ["F", "2b", 0, 0, 0.5]], "relaxed_in": "r²SCAN", "starting_structure": "a calculated one from the Materials Project"}, "values": {"largest_longitudinal_e_C_per_m2": 0.16, "largest_longitudinal_d_pC_per_N": 1.7, "largest_shear_d_pC_per_N": 7.2, "size_of_hydrostatic_d_pC_per_N": 0.0, "largest_longitudinal_g_mV_m_per_N": 17.2, "largest_thickness_coupling_k2_percent": 0.1, "largest_shear_thickness_coupling_k2_percent": 0.6, "largest_clamped_film_e31f_C_per_m2": 0.34, "largest_harvesting_figure_GPa": 0.98, "e_C_per_m2": {"e14": -0.06, "e15": -0.01, "e31": -0.29, "e36": -0.14}, "d_pC_per_N": {"d14": -1.1, "d15": -0.2, "d31": -3.1, "d36": -3.6}, "elastic_constants_GPa": {"C11": 187, "C12": 87.2, "C13": 76.6, "C33": 223, "C44": 56.5, "C66": 50.3, "C16": -7.0}}, "ground_state": {"method": "r²SCAN", "program": "our DFT code", "energy_above_hull_meV_per_atom": 0, "magnetic_order_without_4f_moments": "none"}, "notes_on_the_results": {"notes": ["The longitudinal e is largest in size along (x, y, z) = (−0.28, 0.77, 0.58), at +0.16 C/m². Of that, −0.02 comes from the electrons with the atoms held, and +0.18 from the atoms' shifts, to which the vibration at 177 cm⁻¹ (50% O, 32% Na and 13% Dy, by kinetic energy) gives +0.10.", "A plate's most nearly longitudinal thickness vibration has a coupling k² of up to 0.1%, with the plate's normal along (x, y, z) = (−0.30, 0.80, 0.52). Along it, the static permittivity with the cell held is 11.0, and the stiffness against stretching is 187 GPa. A shear thickness vibration's k² is up to 0.6%, with the normal along (x, y, z) = (0.35, 0.68, 0.65). Its motion is along (x, y, z) = (0.91, −0.42, −0.03), with an e of 0.18 C/m² in size and a stiffness at zero field of 48.9 GPa. The static permittivity along that normal is 11.8.", "In a film that its substrate holds in the plane, the transverse coefficient e₃₁,f, which is the charge on its faces for a stretch in the plane, is up to 0.34 C/m² in size, with the film's normal along (x, y, z) = (−0.16, 0.46, 0.87). With that normal, e₃₁,f is −0.34 C/m² for a stretch along (x, y, z) = (0.97, 0.22, 0.06), against +0.16 for one across that. Of the −0.34, +0.02 comes from the electrons with the atoms held, and −0.36 from the atoms' shifts, to which the vibration at 177 cm⁻¹ (50% O, 32% Na and 13% Dy, by kinetic energy) gives −0.25. The harvesting figure e₃₁,f²/ε is up to 0.98 GPa, with the normal along (x, y, z) = (−0.19, 0.55, 0.81), where the film's relative permittivity is 13.1.", "In size, the largest longitudinal d is 1.7 pC/N, along (x, y, z) = (−0.29, 0.77, 0.58). The largest voltage coefficient g of a plate with electrodes on its faces, which is d over the free crystal's permittivity, both along its normal, is 17.2 mV m/N, along (x, y, z) = (−0.30, 0.80, 0.52). The largest shear coefficient of any cut is 7.2 pC/N in size, with the field along c, and the shear in the plane normal to the field. The crystal isn't polar, so an equal pressure on all sides gives no polarisation."]}, "run_times": {"this_property": ["Our DFT code, r²SCAN DFPT Γ-point phonons, permittivity and Born charges with their ground state (30 atoms, 24 k-points): 22 min on 16 vCPUs (Intel Xeon).", "Our DFT code, r²SCAN single point with Berry-phase polarisation, 5 runs (30 atoms, 5×5×5 k-mesh): 26 to 61 s each on 16 vCPUs (Intel Xeon), summing to 3.5 min.", "Together these used 6.9 vCPU-hours."]}}